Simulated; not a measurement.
{"formula": "MoF5", "space_group": "C2/m", "property": "relaxed structure and ground state", "method": {"name": "vdW-DF-cx", "program": "VASP 6.6.1", "in_general": "The crystal is relaxed with density functional theory in VASP, a plane-wave PAW code, using vdW-DF-cx, a nonlocal van der Waals functional, with spin. DFT starts from a learned potential's guess (PET-MAD or PET-OMat) where that lies near the starting structure, and from the starting structure too where the guess goes far. A few collinear magnetic orders are tried wherever a moment survives, and the relaxation keeps the starting symmetry unless such an order lowers it. All this is at 0 K, for perfectly ordered crystals, without zero-point energy, spin–orbit coupling or a Hubbard U. VASP gives the energies, forces and stresses, and our own optimiser moves the atoms and the cell, with the stress corrected for the finite cutoff."}, "caution": "Some of these results are doubtful; see the notes after them.", "structure": {"cell": {"a": 9.759, "b": 14.463, "c": 5.34, "beta": 94.46}, "sites": [["Mo", "4g", 0, 0.2011, 0], ["Mo", "4i", 0.2557, 0, 0.7533], ["F", "4i", 0.137, 0, 0.4728], ["F", "4i", 0.3257, 0, 0.0799], ["F", "8j", 0.1009, 0.1829, 0.2977], ["F", "8j", 0.1132, 0.2897, 0.8769], ["F", "8j", 0.1257, 0.1003, 0.8726], ["F", "8j", 0.1313, 0.4085, 0.3543]], "relaxed_in": "vdW-DF-cx", "starting_structure": "a calculated one from the Materials Project", "before_relaxation": {"space_group": "C2/m", "cell": {"a": 9.505, "b": 14.109, "c": 5.052, "beta": 96.62}, "sites": [["Mo", "4g", 0, 0.2069, 0], ["Mo", "4i", 0.2596, 0, 0.7422], ["F", "4i", 0.1328, 0, 0.4434], ["F", "4i", 0.3372, 0, 0.0886], ["F", "8j", 0.1055, 0.1878, 0.3192], ["F", "8j", 0.1186, 0.2966, 0.8807], ["F", "8j", 0.1272, 0.1024, 0.8696], ["F", "8j", 0.1272, 0.4053, 0.3667]]}}, "values": {"volume_Å3_per_atom": 15.65, "density_g_per_cm3": 3.38, "formation_energy_eV_per_atom": -2.503, "band_gap_eV": 0.27, "least_direct_gap_eV": 0.27, "magnetic_order": "ferrimagnetic", "net_spin_moment_μB_per_formula_unit": 0.0, "largest_atomic_spin_moment_μB": 0.43}, "notes_on_the_results": {"notes": ["Relaxed MoF₅: space group C2/m, 24 atoms in the primitive cell, 15.65 Å³ per atom, 3.38 g/cm³", "Neighbours: Mo1 and Mo2 have 6 F at 1.82 to 2.06 Å [MoF₆ octahedron, uneven bonds, angles 83 to 97°]. F1, F2, F3, F4 and F6 have 1 Mo at 1.82 to 1.85 Å. F5 has 2 Mo at 2.06 Å (178° apart).", "The strongest bonds, judged by their lengths, form separate Mo₄F₂₀ groups, and the shortest contact between those is F–F at 2.71 Å.", "Formation energy: −2.503 eV per atom, from bcc Mo (space group Im-3m) and F₂ molecules.", "Magnetism: ferrimagnetic, with no net moment. Its opposed Mo moments are equal, as in an antiferromagnet, and it counts as ferrimagnetic only because no symmetry relates their sites. Spins are opposed in all of the Mo1–Mo2 pairs at 4.12 Å and in all at 5.06 Å. The pairs that F bridges at over 140° are Mo–F–Mo at 4.12 Å (178°), all opposed. The moments within atomic spheres, whose radii are about 0.4 of each atom's shortest bond and so grow with it, are Mo1 0.43, Mo2 −0.43, F4 0.06, F6 −0.06 μB.", "No state is clearly lower than this one, of those found from 13 collinear starts. On the structure relaxed from parallel spins, rougher runs with fewer k-points give the states these energies in meV per Mo, by the share of pairs that are opposed: all of Mo1–Mo2 at 4.11 Å, all of Mo1–Mo1 at 5.08 Å and all at 5.31 Å, −34; all of Mo1–Mo2 at 4.11 Å, none of Mo1–Mo1 at 5.08 Å and all at 5.31 Å, −34; this order (all of Mo1–Mo2 at 4.11 Å, none of Mo1–Mo1 at 5.08 Å and none at 5.31 Å), −33; parallel, 0. With each relaxed and with the full k-points, this state lies 38 meV per Mo below parallel spins. The order that is lowest in the list has no final run to set against this one, so the pattern of the opposed spins is in doubt. The list leaves out further states, from −32 up.", "Band gap (vdW-DF-cx): 0.27 eV, direct, at the zone-boundary point k = (0.5, 0.5, −0.5). Both edges belong to the spin of the negative moments. The valence bands are as high at Γ, to within 0.01 eV. The conduction bands are as low at a point near k = (0.67, 0, −0.52), to within 0.01 eV. Here k is in the reciprocal axes of the conventional cell."], "on_the_method": {"caveats": ["The order that is lowest in the list has no final run to set against this one, so the pattern of the opposed spins is in doubt."]}}, "run_times": {"this_calculation": ["VASP, vdW-DF-cx single point, 19 runs (light settings): from 89 s (24 atoms, 45 k-points) to 12 min (48 atoms, 24 k-points, spin-polarised) on 32 vCPUs, summing to 1.7 h.", "The learned potential PET-OMat, finite-difference Hessian to precondition DFT's relaxation, 7 runs: from 12 s to 14 s (both of those: 24 atoms) on 4 vCPUs (AMD EPYC), summing to 89 s.", "VASP, vdW-DF-cx relaxation, 7 runs (spin-polarised): from 15 min (24 atoms, 72 k-points, 3 steps) to 59 min (48 atoms, 18 k-points, 6 steps) on 32 vCPUs, summing to 3.4 h.", "VASP, vdW-DF-cx single point with band energies (24 atoms, 72 k-points, bands at 180 k-points, spin-polarised): 21 min on 32 vCPUs (AMD EPYC).", "Together these used 174 vCPU-hours."]}}